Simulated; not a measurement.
{"formula": "La4CoAg", "space_group": "C2/c", "property": "orbital make-up of the electronic states", "method": {"name": "r²SCAN, with Löwdin's projections of the states", "program": "our DFT code", "known_error": "In our tests on 61 crystals, our DFT code and VASP agreed within 0.05 eV on a centre and 1 point on a share nine times in ten, but another choice of orbitals often changes a share by 10 to 60% of itself, and typically moves a centre by 0.1 eV, or by 0.3 for an early metal's d and 0.7 for a metal's p."}, "notes": ["Our DFT code projects the states on free atoms' orbitals, made orthogonal by Löwdin's method, and our own script averages over energy, so counts and shares are approximate.", "A shell's centre is the mean energy of the middle 80% of its filled states, over all its element's atoms, and its marks are the means around their 10% and 90% points. Its count includes its share of the bonds, so a formally empty shell has one too.", "Energies are from the Fermi level, and states are counted down to −12 eV, or −17 for La 5d. A shell may have gaps between its marks, so its centre is a mean and needn't be a level. Weight in a distant band can pull a mark far out, and the centre too.", "Densities of states are of both spins, and are converged to about 5%, except beside narrow peaks and in dips. Those at the Fermi level are averaged over about 0.1 eV, so beside a steep edge they take in its tail.", "The rest of the states lies in shells that aren't named, such as most elements' outer s, or in no orbital, as between the atoms. Most metals' empty p shells aren't projected on, so their neighbours' counts and shares take in part of that weight.", "The d shell of La is wide enough to take in part of the neighbours' states, so its weight in the filled states and at the Fermi level can be too high.", "The f shell of La is empty in the free atom, so its count is mixed in from other states, and its weight in the filled states and at the Fermi level depends much on the projection.", "The remaining notes are on the crystal's structure and ground state.", "r²SCAN puts the magnetic metals Cr, Fe and Co too low in energy beside many of their compounds, so one that has been made can seem unstable, most of all where that element is among its competing phases.", "r²SCAN can give a metal moments that are too large, or that the real one lacks, and can choose the wrong order."], "values": {"filled_shells": {"La 5d": {"electrons_per_atom": 2.3, "centre_eV": -1.33, "lower_mark_eV": -3.3, "upper_mark_eV": -0.2}, "La 4f": {"electrons_per_atom": 0.1, "centre_eV": -1.18, "lower_mark_eV": -3.1, "upper_mark_eV": -0.2}, "Co 3d": {"electrons_per_atom": 7.8, "centre_eV": -1.83, "lower_mark_eV": -2.5, "upper_mark_eV": -0.9}, "Ag 4d": {"electrons_per_atom": 9.7, "centre_eV": -5.15, "lower_mark_eV": -5.3, "upper_mark_eV": -5.0}}, "states_at_the_fermi_level_per_eV_per_atom": 0.91, "mean_states_per_eV_per_atom_in_ranges_from_the_fermi_level": {"−1.5 to 0 eV": 1.12, "−0.3 to 0 eV": 1.02, "0 to 0.3 eV": 0.97, "0 to 1.5 eV": 1.37}, "shares_at_the_fermi_level_percent": {"La 5d": 68, "Co 3d": 9, "La 4f": 7, "Ag 4d": 1, "the rest": 15}, "states_at_the_fermi_level_per_eV_per_atom_of_its_element": {"La 5d": 0.93, "La 4f": 0.091, "Co 3d": 0.48, "Ag 4d": 0.048}}, "structure": {"cell": {"a": 8.973, "b": 14.249, "c": 6.424, "beta": 119.78}, "sites": [["La", "8f", 0.1166, 0.1878, 0.0839], ["La", "8f", 0.2355, 0.4366, 0.333], ["Co", "4e", 0, 0.0142, 0.25], ["Ag", "4e", 0, 0.6215, 0.25]], "relaxed_in": "r²SCAN", "starting_structure": "a calculated one from the Alexandria database"}, "ground_state": {"method": "r²SCAN", "program": "our DFT code", "energy_above_hull_meV_per_atom": 54, "magnetic_order": "ferromagnetic"}, "notes_on_the_results": {"notes": ["Within 1.5 eV of the Fermi level the density of states, per eV and atom and averaged over about 0.1 eV, is highest (1.87) at +1.35 eV. Within 1.5 eV of the Fermi level it is lowest (0.89) at −0.80 eV."]}, "run_times": {"this_property": ["Our DFT code, r²SCAN single point with density of states (12 atoms, 6×6×6 k-mesh, 12×12×12 k-mesh for the density of states, spin-polarised): 6.1 min on 16 vCPUs (Intel Xeon)."]}}